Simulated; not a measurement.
{"formula": "La2IrGa2", "space_group": "C2/m", "property": "orbital make-up of the electronic states", "method": {"name": "r²SCAN, with Löwdin's projections of the states", "program": "our DFT code", "known_error": "In our tests on 61 crystals, our DFT code and VASP agreed within 0.05 eV on a centre and 1 point on a share nine times in ten, but another choice of orbitals often changes a share by 10 to 60% of itself, and typically moves a centre by 0.1 eV, or by 0.3 for an early metal's d and 0.7 for a metal's p."}, "notes": ["Our DFT code projects the states on free atoms' orbitals, made orthogonal by Löwdin's method, and our own script averages over energy, so counts and shares are approximate.", "A shell's centre is the mean energy of the middle 80% of its filled states, over all its element's atoms, and its marks are the means around their 10% and 90% points. Its count includes its share of the bonds, so a formally empty shell has one too.", "Energies are from the Fermi level, and states are counted down to −12 eV, or −17 for La 5d, Ga 4s and Ga 4p. A shell may have gaps between its marks, so its centre is a mean and needn't be a level. Weight in a distant band can pull a mark far out, and the centre too.", "Densities of states are of both spins, and are converged to about 5%, except beside narrow peaks and in dips. Those at the Fermi level are averaged over about 0.1 eV, so beside a steep edge they take in its tail.", "The rest of the states lies in shells that aren't named, such as most elements' outer s, or in no orbital, as between the atoms. Most metals' empty p shells aren't projected on, so their neighbours' counts and shares take in part of that weight.", "The d shell of La is wide enough to take in part of the neighbours' states, so its weight in the filled states and at the Fermi level can be too high.", "The f shell of La is empty in the free atom, so its count is mixed in from other states, and its weight in the filled states and at the Fermi level depends much on the projection.", "These states are calculated without spin–orbit coupling, which would split Ir 5d."], "structure": {"cell": {"a": 11.802, "b": 3.986, "c": 11.946, "beta": 117.57}, "sites": [["La", "4i", 0.093, 0, 0.3823], ["La", "4i", 0.2804, 0, 0.8591], ["Ir", "4i", 0.4304, 0, 0.1966], ["Ga", "4i", 0.0297, 0, 0.9128], ["Ga", "4i", 0.38, 0, 0.3882]], "relaxed_in": "r²SCAN", "starting_structure": "a calculated one from the Alexandria database"}, "values": {"filled_shells": {"La 5d": {"electrons_per_atom": 2.1, "centre_eV": -2.23, "lower_mark_eV": -5.9, "upper_mark_eV": -0.3}, "La 4f": {"electrons_per_atom": 0.2, "centre_eV": -1.65, "lower_mark_eV": -3.9, "upper_mark_eV": -0.2}, "Ir 5d": {"electrons_per_atom": 8.0, "centre_eV": -2.68, "lower_mark_eV": -3.8, "upper_mark_eV": -1.5}, "Ga 4s": {"electrons_per_atom": 1.2, "centre_eV": -6.31, "lower_mark_eV": -7.9, "upper_mark_eV": -2.7}, "Ga 4p": {"electrons_per_atom": 2.1, "centre_eV": -2.06, "lower_mark_eV": -5.2, "upper_mark_eV": -0.3}}, "states_at_the_fermi_level_per_eV_per_atom": 0.75, "mean_states_per_eV_per_atom_in_ranges_from_the_fermi_level": {"−1.5 to 0 eV": 0.64, "−0.3 to 0 eV": 0.81, "0 to 0.3 eV": 0.76, "0 to 1.5 eV": 0.78}, "shares_at_the_fermi_level_percent": {"La 5d": 41, "Ga 4p": 32, "Ir 5d": 11, "La 4f": 5, "Ga 4s": 2, "the rest": 8}, "states_at_the_fermi_level_per_eV_per_atom_of_its_element": {"La 5d": 0.76, "La 4f": 0.1, "Ir 5d": 0.41, "Ga 4s": 0.041, "Ga 4p": 0.61}}, "ground_state": {"method": "r²SCAN", "program": "our DFT code", "energy_above_hull_meV_per_atom": 52, "magnetic_order": "none"}, "notes_on_the_results": {"notes": ["Within 1.5 eV of the Fermi level the density of states, per eV and atom and averaged over about 0.1 eV, is highest (0.97) at +1.00 eV. Within 1.5 eV of the Fermi level it is lowest (0.43) at −1.35 eV."]}, "run_times": {"this_property": ["Our DFT code, r²SCAN single point with density of states (10 atoms, 10×10×10 k-mesh, 18×18×18 k-mesh for the density of states): 4.8 min on 16 vCPUs (AMD EPYC)."]}}